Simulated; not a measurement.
{"formula": "C10H8N2O", "space_group": "P-1", "property": "spin–orbit splittings at the band edges", "method": {"name": "r²SCAN with spin–orbit coupling", "program": "dft", "known_error": "In our tests on 11 semiconductors with no atom heavier than tellurium, r²SCAN's split-off energies were typically 5% under the measured ones (in Carrier and Wei, arXiv:cond-mat/0403409), while its gaps are usually too narrow, and its spin splittings have had only one test against measurement (Sakano et al., arXiv:1205.3005)."}, "notes": ["The bands, and so the gap, were made self-consistent with spin–orbit coupling, with no atom moved.", "The crystal has an inversion, which with time reversal keeps every level twofold, so no band's spins are split.", "Coordinates of k are in the reciprocal axes of the conventional cell.", "The remaining notes are on the crystal's structure and ground state.", "In a crystal of molecules, the gap in r²SCAN+rVV10 was typically 35 to 45% narrower than by G₀W₀ in our tests."], "structure": {"cell": {"a": 6.938, "b": 7.748, "c": 8.792, "alpha": 72.72, "beta": 74.33, "gamma": 68.39}, "sites": [["C", "2i", 0.1315, 0.3765, 0.1852], ["C", "2i", 0.1807, 0.1916, 0.1443], ["C", "2i", 0.2223, 0.16, -0.0067], ["C", "2i", 0.2292, 0.8666, 0.2619], ["C", "2i", 0.234, 0.7292, 0.4192], ["C", "2i", 0.2655, 0.9742, 0.9714], ["C", "2i", 0.2703, 0.8273, 0.114], ["C", "2i", 0.2999, 0.0826, 0.676], ["C", "2i", 0.3041, 0.9363, 0.8171], ["C", "2i", 0.3405, 0.7506, 0.8021], ["H", "2i", 0.0349, 0.5749, 0.7592], ["H", "2i", 0.087, 0.7764, 0.5024], ["H", "2i", 0.1627, 0.4809, 0.0755], ["H", "2i", 0.2246, 0.3617, 0.2732], ["H", "2i", 0.2261, 0.2786, 0.8907], ["H", "2i", 0.2563, 0.5877, 0.4059], ["H", "2i", 0.314, 0.6801, 0.1078], ["H", "2i", 0.3638, 0.7227, 0.4712], ["O", "2i", 0.1796, 0.048, 0.2772], ["N", "2i", 0.2945, 0.2067, 0.5622], ["N", "2i", 0.3681, 0.5952, 0.7963]], "relaxed_in": "r²SCAN+rVV10", "starting_structure": "a measured one from the Crystallography Open Database"}, "values": {"r²SCAN_gap_without_the_coupling_eV": 2.55, "r²SCAN_gap_with_the_coupling_eV": 2.55, "valence_top_at": "zone-boundary point k = (0, 0.5, 0.5)", "conduction_bottom_at": "zone-boundary point k = (0.5, 0, 0)", "valence_spin_splitting_meV": 0, "valence_spin_splitting_coefficient_α_eV_Å": 0, "conduction_spin_splitting_meV": 0, "conduction_spin_splitting_coefficient_α_eV_Å": 0}, "ground_state": {"method": "r²SCAN+rVV10", "program": "dft", "energy_above_hull_meV_per_atom": 287, "magnetic_order": "none"}, "notes_on_the_results": {"notes": ["Without the coupling, neither edge is a threefold level that lies clear of the other bands, so no split-off energy is given.", "The remaining notes are on the crystal's structure and ground state.", "Its volume ends 8% smaller than in the measured structure from which it began. The calculation leaves out thermal and zero-point expansion."]}, "run_times": {"this_property": ["r²SCAN single point, 2 runs (42 atoms): 7 s (36 k-points) and 15 s (100 k-points) on 16 vCPUs (AMD EPYC).", "r²SCAN single point with band energies, 2 runs (42 atoms, 36 k-points): 13 s (bands at 46 k-points) and 14 s (bands at 106 k-points) on 16 vCPUs (AMD EPYC).", "r²SCAN+SOC single point with band energies (42 atoms, 36 k-points, with a search for the band edges over many further k-points): 25 s on 16 vCPUs (AMD EPYC).", "Together these used 20 vCPU-minutes."]}}